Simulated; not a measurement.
{"formula": "BeS", "space_group": "F-43m", "property": "infrared spectrum", "method": {"name": "r²SCAN, from the harmonic vibrations at Γ and the Born charges", "program": "dft", "known_error": "In our tests of r²SCAN on 200 measured infrared and Raman lines of 41 crystals, half of the frequencies were within 1.6% and nine in ten within 7%, soft ones worst, but no intensity was compared with a measurement."}, "notes": ["By symmetry, the optical modes are T2, seen in both Raman and infrared spectra.", "The lines are at their harmonic, transverse frequencies. Stability away from Γ wasn't calculated. Intensities are areas, averaged over directions and for a mole of the formula as it's written. A relative one has the largest as 100. Only the main shares of the kinetic energy are given.", "The remaining notes are on the crystal's structure and ground state.", "The gap in r²SCAN is typically 20 to 30% too narrow, by our tests."], "structure": {"cell": {"a": 4.869}, "sites": [["Be", "4a", 0, 0, 0], ["S", "4c", 0.25, 0.25, 0.25]], "relaxed_in": "r²SCAN", "starting_structure": "a measured one from the Crystallography Open Database"}, "values": {"infrared_active_lines": 1, "strongest_line_cm-1": 564, "its_intensity_km_per_mol": 1156, "total_intensity_km_per_mol": 1156, "highest_polar_longitudinal_frequency_cm-1": 674, "lines": [{"frequency_cm-1": 564, "symmetry": "T2", "relative_intensity": 100, "raman_active": true, "kinetic_energy": "Be 78%, S 22%"}]}, "ground_state": {"method": "r²SCAN", "program": "dft", "energy_above_hull_meV_per_atom": 0, "magnetic_order": "none"}, "notes_on_the_results": {"notes": ["The Born charges, as means over directions and each element's atoms, are 1.67 for Be and −1.67 for S. A flat surface's strongest phonon polariton, at which the permittivity is −1, lies at 657 cm⁻¹."]}, "run_times": {"this_property": ["r²SCAN DFPT Γ-point phonons, permittivity and Born charges with their ground state (2 atoms, 7×7×7 k-mesh, 8×8×8 k-mesh for the field's response in a reduced basis): 19 s on 4 vCPUs (AMD EPYC)."]}}